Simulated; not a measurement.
{"formula": "TiNb2", "space_group": "C2/m", "property": "orbital make-up of the electronic states", "method": {"name": "r²SCAN, with Löwdin's projections of the states", "program": "our DFT code", "known_error": "In our tests on 61 crystals, our DFT code and VASP agreed within 0.05 eV on a centre and 1 point on a share nine times in ten, but another choice of orbitals often changes a share by 10 to 60% of itself, and typically moves a centre by 0.1 eV, or by 0.3 for an early metal's d and 0.7 for a metal's p."}, "notes": ["Our DFT code projects the states on free atoms' orbitals, made orthogonal by Löwdin's method, and our own script averages over energy, so counts and shares are approximate.", "A shell's centre is the mean energy of the middle 80% of its filled states, over all its element's atoms, and its marks are the means around their 10% and 90% points. Its count includes its share of the bonds, so a formally empty shell has one too.", "Energies are from the Fermi level, and states are counted down to −17 eV. A shell may have gaps between its marks, so its centre is a mean and needn't be a level. Weight in a distant band can pull a mark far out, and the centre too.", "Densities of states are of both spins, and are converged to about 5%, except beside narrow peaks and in dips. Those at the Fermi level are averaged over about 0.1 eV, so beside a steep edge they take in its tail.", "The rest of the states lies in shells that aren't named, such as most elements' outer s, or in no orbital, as between the atoms. Most metals' empty p shells aren't projected on, so their neighbours' counts and shares take in part of that weight."], "structure": {"cell": {"a": 13.285, "b": 3.349, "c": 4.786, "beta": 94.2}, "sites": [["Ti", "4i", 0.085, 0, 0.2137], ["Nb", "4i", 0.2449, 0, 0.7491], ["Nb", "4i", 0.4213, 0, 0.2757]], "relaxed_in": "r²SCAN", "starting_structure": "a calculated one from the Alexandria database"}, "values": {"filled_shells": {"Ti 3d": {"electrons_per_atom": 2.8, "centre_eV": -1.35, "lower_mark_eV": -2.9, "upper_mark_eV": -0.2}, "Nb 4d": {"electrons_per_atom": 4.4, "centre_eV": -1.66, "lower_mark_eV": -3.2, "upper_mark_eV": -0.4}}, "states_at_the_fermi_level_per_eV_per_atom": 1.24, "mean_states_per_eV_per_atom_in_ranges_from_the_fermi_level": {"−1.5 to 0 eV": 1.44, "−0.3 to 0 eV": 1.35, "0 to 0.3 eV": 1.29, "0 to 1.5 eV": 0.88}, "shares_at_the_fermi_level_percent": {"Nb 4d": 53, "Ti 3d": 33, "the rest": 14}, "states_at_the_fermi_level_per_eV_per_atom_of_its_element": {"Ti 3d": 1.23, "Nb 4d": 0.99}}, "ground_state": {"method": "r²SCAN", "program": "our DFT code", "energy_above_hull_meV_per_atom": 53, "magnetic_order": "none"}, "notes_on_the_results": {"notes": ["Within 1.5 eV of the Fermi level the density of states, per eV and atom and averaged over about 0.1 eV, is highest (1.69) at −1.15 eV. Within 1.5 eV of the Fermi level it is lowest (0.50) at +1.10 eV."]}, "run_times": {"this_property": ["Our DFT code, r²SCAN single point with density of states (6 atoms, 968 k-points, 5,600-point k-mesh for the density of states): 46 s on 16 vCPUs (AMD EPYC)."]}}